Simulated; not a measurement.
{"title": "The resistivity that dilute Ag adds to NiSi", "method": "Plane-wave PAW DFT in our DFT code, at 570 eV with a Fermi–Dirac smearing of 0.1 eV. In a small cell of 64 sites, r²SCAN relaxed each defect from one or more shaken starts with no symmetry, and the lowest end was searched for lower electronic and magnetic states in each functional but LAK, which is run without spin, and only where r²SCAN finds no moment. A moment that gains under 0.01 eV is dropped. That form, and up to two within 0.2 eV of it, were then relaxed with their symmetry held in a large cell of 192 sites at the crystal's own lattice, which chose between them. The resistivity is that of a lone defect in the infinite metal, to all orders in the large cell's self-consistent potential (on 3×3×3 k-points), and is averaged over its equivalent sites and orientations. One at.% is one defect for each 100 of the crystal's atoms. PBEsol, RPBE and LAK take the same structure, scaled to their own volume of the crystal. It's the cold, dilute limit, with no phonons, clusters or Kondo effect, and with no spin–orbit coupling unless that is named.", "our tests": "In our r²SCAN tests on about ten symmetric defects in six good metals, a denser mesh or a smearing of 0.04 eV changed the resistivity by at most 2%, and a cell of half the size by at most 4% (or 5% for one very weak scatterer). On 28 impurities' places, about twice as many fresh starts of the same kinds found nothing lower by more than about 0.01 eV, but other kinds of start often did. The functionals' spread is no bound on the error. Where H, B, C, N, O, F, P, S, Cl or Ar stands for a host atom, it was also searched from farther off that site. That found a lower form or pair at about one site in five, as their records say. Other guests had that search only in a few roomy hosts. About 600 of the searched sites also had a wider search in VASP, which led to a still lower form or pair at about 4% of them, so some of the rest probably have one too.", "lab check": "This method passed its lab check on elemental metals. The main method differed from the measured residual resistivities of 67 solutes and vacancies, in 12 elemental metals, by 30% on average, where our limit for passing is 35%. The 6 vacancies were off by a factor of 1.6 on average (5 too high), and the 12 solutes in cobalt by a factor of 1.6 on average (11 too low). The worst was a magnetic solute, too low by a factor of 4.9 in r²SCAN, but within a quarter in three other functionals. The main method differed from 6 less certain values, among them Ru's only two, by a factor of 2.3 on average. We found no measurement for Rh, Ir or a compound.", "host": {"formula": "NiSi", "structure": "MnP type", "space group": "Pnma (62)", "a, b and c in r²SCAN, Å": [5.112, 3.343, 5.573]}, "defects": [{"defect": "Ag on the Ni site", "the added resistivity in the dilute limit, in µΩ·cm per at.%, as a mean over directions": {"r²SCAN": 1.79, "PBEsol": 1.59, "RPBE": 1.71, "LAK": 2.12}, "the methods' range, as % of their mean": 29, "that resistivity along each axis, in r²SCAN": {"a": 1.36, "b": 2.16, "c": 1.85}, "that resistivity from the small cell, in r²SCAN": {"relaxed": 2.06, "with the host's atoms left on their sites": 1.25}, "the relaxed defect, in r²SCAN": {"nearest atoms' distances from it, Å (and those of their sites in the perfect crystal)": ["1 Si at 2.41 (2.24)", "2 Si at 2.47 (2.32)", "2 Si at 2.52 (2.38)", "1 Si at 2.57 (2.40)", "1 Ni at 2.67 (2.65)", "1 Ni at 2.67 (2.66)", "2 Ni at 2.70 (2.66)"], "largest move of a host atom, Å": 0.18, "swelling of the crystal at a fixed number of sites, Å³, from the stress": 9.3, "Bader charge, e": -0.46, "host atoms' median Bader charges, e": {"Ni": -0.52, "Si": 0.52}}, "search": {"starts": 1}}, {"defect": "Ag on the Si site", "the added resistivity in the dilute limit, in µΩ·cm per at.%, as a mean over directions": {"r²SCAN": 8.62, "PBEsol": 8.18, "RPBE": 8.4, "LAK": 9.08}, "the methods' range, as % of their mean": 11, "that resistivity along each axis, in r²SCAN": {"a": 6.82, "b": 8.9, "c": 10.1}, "that resistivity from the small cell, in r²SCAN": {"relaxed": 9.03, "with the host's atoms left on their sites": 10.0}, "the relaxed defect, in r²SCAN": {"nearest atoms' distances from it, Å (and those of their sites in the perfect crystal)": ["1 Ni at 2.49 (2.32)", "2 Ni at 2.50 (2.25)", "2 Ni at 2.52 (2.34)", "1 Ni at 2.59 (2.49)", "2 Si at 2.66 (2.71)", "1 Si at 2.97 (3.06)", "1 Si at 3.08 (3.12)"], "largest move of a host atom, Å": 0.25, "distance from the site's middle, Å": 0.13, "swelling of the crystal at a fixed number of sites, Å³, from the stress": 5.7, "Bader charge, e": -0.08, "host atoms' median Bader charges, e": {"Ni": -0.52, "Si": 0.52}}, "search": {"starts": 1}}], "where it sits": {"about": "Each place's energy over the lowest one's, in eV, with any host atom that it replaces returned to the crystal. Vibrations are left out, and this doesn't say how much dissolves. The energies depend on the host's chemical potentials, and are given at the two outer bounds, where one of its own point defects costs nothing. A compound that forms a second phase first can stop an eV or more short of either. A functional is left out if those defects lack it, or if in it they would form by themselves. A place that is lowest at both bounds is lowest at any composition, and otherwise these don't settle it.", "at the bound that is rich in Ni": {"on the Ni site": {"r²SCAN": 2.1, "PBEsol": 1.93, "RPBE": 1.84}, "on the Si site": {"r²SCAN": 0.0, "PBEsol": 0.0, "RPBE": 0.0}}, "at the bound that is rich in Si": {"on the Ni site": {"r²SCAN": 0.0, "PBEsol": 0.0, "RPBE": 0.0}, "on the Si site": {"r²SCAN": 2.11, "PBEsol": 2.2, "RPBE": 1.9}}, "halfway between those": {"on the Ni site": {"r²SCAN": 0.0, "PBEsol": 0.0, "RPBE": 0.0}, "on the Si site": {"r²SCAN": 0.0, "PBEsol": 0.14, "RPBE": 0.03}}}, "series": ["The resistivity of Ag in place of an atom in conductors for wiring", "The resistivity of foreign atoms on the Ni site of NiSi", "The resistivity of foreign atoms on the Si site of NiSi"], "structures, in r²SCAN": {"crystal": {"primitive vectors, Å": [[0.0, -3.3428, 0.0], [-5.1118, 0.0, 0.0], [0.0, 0.0, -5.5733]], "atoms, Å": ["Ni -5.0729 -2.5071 -1.7332", "Ni -2.5949 -0.8357 -4.5198", "Ni -0.039 -0.8357 -3.8401", "Ni -2.517 -2.5071 -1.0535", "Si -4.1978 -2.5071 -5.1098", "Si -3.47 -0.8357 -2.3232", "Si -0.914 -0.8357 -0.4635", "Si -1.6419 -2.5071 -3.2501"], "supercell, in primitive vectors": [[-3, 2, 0], [-3, -2, 0], [3, 0, 2]]}, "Ag on the Ni site": {"place in the crystal, Å": [-5.073, -2.507, -1.733], "nearest atoms, from there": ["Ag -0.004 0 -0.033", "Si -1.796 0 -1.647", "Si -1.013 1.772 1.366", "Si -1.013 -1.772 1.366", "Si 1.696 -1.759 -0.644", "Si 1.696 1.759 -0.644", "Si 0.967 0 2.352", "Ni 2.564 0 0.679", "Ni -2.574 0 0.682", "Ni -0.071 1.692 -2.14", "Ni -0.071 -1.692 -2.14", "Ni 0.005 -3.325 0.002", "Ni 0.005 3.325 0.002", "Si 0.877 0 -3.389", "Si 3.43 0 -1.523", "Ni -0.08 -1.688 3.496", "Ni -0.08 1.688 3.496", "Si -3.511 1.678 -0.594", "Si -3.511 -1.678 -0.594", "Si -1.678 3.347 -1.511", "Si -1.678 -3.347 -1.511", "Si 0.886 3.345 2.2", "Si 0.886 -3.345 2.2", "Ni 2.489 -1.679 -2.808", "Ni 2.489 1.679 -2.808", "Ni 2.497 1.699 2.795", "Ni 2.497 -1.699 2.795"]}, "Ag on the Si site": {"place in the crystal, Å": [-4.198, -2.507, -5.11], "nearest atoms, from there": ["Ag 0.034 0 0.122", "Ni 1.796 0 -1.638", "Ni -0.926 0 -2.282", "Ni -1.08 1.854 1.379", "Ni -1.08 -1.854 1.379", "Ni 1.698 -1.828 0.614", "Ni 1.698 1.828 0.614", "Si -1.799 -1.645 -0.888", "Si -1.799 1.645 -0.888", "Si 2.509 0 1.763", "Si -2.533 0 1.833", "Si 0.709 -1.697 2.741", "Si 0.709 1.697 2.741", "Si -0.003 -3.308 -0.013", "Si -0.003 3.308 -0.013", "Si 0.716 1.643 -2.781", "Si 0.716 -1.643 -2.781", "Ni -0.878 0 3.361", "Ni -3.433 0 -1.518", "Si 3.303 1.673 -0.943", "Si 3.303 -1.673 -0.943", "Ni -3.534 1.683 0.597", "Ni -3.534 -1.683 0.597", "Ni 1.688 3.338 -1.531", "Ni 1.688 -3.338 -1.531", "Ni -0.878 3.332 -2.203", "Ni -0.878 -3.332 -2.203"]}}, "run_times": ["r²SCAN relaxation of the perfect crystal in our DFT code (8 atoms): 19 s on 8 vCPUs (AMD EPYC).", "r²SCAN relaxations from several starts, without symmetry, in our DFT code, 2 runs (64 atoms): 627 to 713 s each on 16 vCPUs (Intel Xeon 6975P-C).", "r²SCAN search for lower electronic states in our DFT code, 2 runs (64 atoms): 939 to 961 s each on 16 vCPUs (Intel Xeon).", "PBEsol stresses of the perfect crystal, for its volume, in our DFT code (8 atoms): 35 s on 8 vCPUs (AMD EPYC).", "PBEsol search for lower electronic states in our DFT code, 2 runs (64 atoms): 217 to 294 s each on 16 vCPUs (Intel Xeon, Intel Xeon 6975P-C).", "RPBE stresses of the perfect crystal, for its volume, in our DFT code (8 atoms): 35 s on 8 vCPUs (AMD EPYC).", "RPBE search for lower electronic states in our DFT code, 2 runs (64 atoms): 227 to 452 s each on 16 vCPUs (Intel Xeon, Intel Xeon 6975P-C).", "r²SCAN relaxation in our DFT code, 2 runs (192 atoms): 251 to 941 s each on 16 vCPUs (AMD EPYC, Intel Xeon Platinum 8375C).", "r²SCAN residual resistivity in our DFT code, 6 runs (64 to 192 atoms): 230 to 615 s each on 16 vCPUs (AMD EPYC, AMD EPYC 9755, Intel Xeon, Intel Xeon 6975P-C).", "PBEsol residual resistivity in our DFT code, 2 runs (192 atoms): 375 to 525 s each on 16 vCPUs (Intel Xeon, Intel Xeon 6975P-C).", "RPBE residual resistivity in our DFT code, 2 runs (192 atoms): 763 to 951 s each on 16 vCPUs (AMD EPYC 9755).", "LAK stresses of the perfect crystal, for its volume, in our DFT code (8 atoms): 39 s on 8 vCPUs (AMD EPYC).", "LAK residual resistivity in our DFT code, 2 runs (192 atoms): 783 to 813 s each on 16 vCPUs (Intel Xeon).", "r²SCAN single point on the perfect supercell in our DFT code, 2 runs (64 to 192 atoms): 13 to 29 s each on 16 vCPUs (AMD EPYC).", "PBEsol single point on the perfect supercell in our DFT code (192 atoms): 24 s on 16 vCPUs (AMD EPYC).", "RPBE single point on the perfect supercell in our DFT code (192 atoms): 25 s on 16 vCPUs (AMD EPYC).", "r²SCAN stresses of the perfect crystal, for its volume, in our DFT code (8 atoms): 59 s on 8 vCPUs (AMD EPYC)."]}